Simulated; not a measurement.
{"material": "amorphous LaNbO₄ on GaN", "family": "amorphous insulators on GaN and silicon carbide", "design": {"channel": "GaN", "host": "Nb", "guest": "La", "share": 0.5, "nitrogen": 0}, "what": "one periodic stack of amorphous LaNbO₄ and GaN(0001), with two interfaces", "formula": "Ga120La17Nb17H18N120O77", "method": "Quenched from the melt with the learned potential PET-MAD, and partly relaxed in r²SCAN with the channel's inner planes held. The barriers use this stack's line-up, HSE06 edges for the channel, and dielectric-dependent PBE0 edges for the vibrating glass. The channel is two mirrored halves, whose backs are capped with hydrogen and face each other across a gap.", "check_against_measurements": {"summary": "Barriers for holes were compared with 18 photoemission values from three groups, mostly of simple oxides on GaN. A change of insulator within one group's values was 0.63 eV off, against 1.03 eV for predicting no change, but among the metal oxides alone it was hardly better than predicting no change. Barriers for electrons failed the same check (1.6 eV off, no better than no change), and oxynitrides, the interface's own dipole and the other properties are unchecked.", "properties": {"barrier for holes": {"bar": "missed, with an error in a change of 0.63 eV, where 0.5 was allowed and predicting no change gives 1.03", "least_change_taken_as_resolved": "0.65 eV"}}, "failed": {"barrier for electrons": "an error in a change of 1.63 eV, against a bar of 0.50 and 1.60 for predicting no change"}}, "known_limit": "Against 12 measured cases on GaN and SiC, ten of this method's conduction edges were within about 0.8 eV, as often high as low. MgO's was about 3 eV too low, and that of an oxide of Al and Ti 1.5 eV too high. So a change in the barrier for electrons between insulators was no better than predicting none.", "caveats": ["By our own rule, a cell is partly crystallised if its cations' strongest Bragg peak is over half a perfect crystal's. Glassy ones have 0.15 to 0.4 of it, and some lie between.", "The hybrid's gaps of these glasses can miss those of real films by about 2 eV either way. Silica's is 9.9 eV against a measured 8.9 (Afanas'ev and Stesmans, 2000), and MgO's barriers on GaN are 2.3 eV for holes and 0.1 for electrons, against a measured 1.2 and 2.8 (Supardan and colleagues, 2019)."], "against_photoemission": "This very pair wasn't compared. In the check's La₂O₃ on GaN, the barrier for holes is 0.97 eV below one group's measured value. This design may miss by another amount.", "quench_ps": 13.8, "partly_crystallised": false, "strongest_bragg_peak_of_the_cations": 0.286, "barriers_ev": {"electrons": 1.176, "holes": 1.031}, "r2scan_gap_at_one_k_point_ev": 2.34, "largest_force_left_ev_angstrom": 0.149, "structure_from_learned_potential": {"lattice_angstrom": [[9.567, 5.524, 0.0], [-9.567, 5.524, 0.0], [0.0, 0.0, 46.455]], "sites_fractional": [["Ga", 0.9963, 0.4977, 0.6049], ["Ga", 0.1643, 0.8334, 0.5965], ["Ga", 0.0022, 0.0029, 0.604], ["Ga", 0.1646, 0.3353, 0.6025], ["Ga", 0.3347, 0.6727, 0.6074], ["Ga", 0.3349, 0.172, 0.603], ["Ga", 0.5006, 0.504, 0.6034], ["Ga", 0.6674, 0.8366, 0.6055], ["Ga", 0.4974, 0.0036, 0.6034], ["Ga", 0.6658, 0.3347, 0.6028], ["Ga", 0.8331, 0.6676, 0.6063], ["Ga", 0.8264, 0.1634, 0.6002], ["N", 0.1645, 0.665, 0.591], ["N", 0.3302, 0.0018, 0.5893], ["N", 0.1676, 0.1701, 0.5898], ["N", 0.332, 0.5048, 0.5913], ["N", 0.4999, 0.8367, 0.5911], ["N", 0.5009, 0.3381, 0.5894], ["N", 0.669, 0.6706, 0.591], ["N", 0.8341, 0.9994, 0.5898], ["N", 0.6617, 0.1673, 0.5886], ["N", 0.8337, 0.5027, 0.5907], ["N", 0.997, 0.8328, 0.5898], ["N", 0.997, 0.3334, 0.5893], ["Ga", 0.1668, 0.6643, 0.5479], ["Ga", 0.3346, 0.0017, 0.5469], ["Ga", 0.1666, 0.167, 0.5479], ["Ga", 0.3336, 0.5011, 0.5486], ["Ga", 0.5002, 0.8333, 0.5488], ["Ga", 0.5005, 0.3345, 0.5477], ["Ga", 0.6674, 0.6676, 0.5487], ["Ga", 0.833, 0.9989, 0.5479], ["Ga", 0.6657, 0.1669, 0.5471], ["Ga", 0.8337, 0.5008, 0.5485], ["Ga", 0.9975, 0.8328, 0.5474], ["Ga", 0.9999, 0.3337, 0.5476], ["N", 0.0, 0.5, 0.5343], ["N", 0.1667, 0.8333, 0.5343], ["N", 0.0, 0.0, 0.5343], ["N", 0.1667, 0.3333, 0.5343], ["N", 0.3333, 0.6667, 0.5343], ["N", 0.3333, 0.1667, 0.5343], ["N", 0.5, 0.5, 0.5343], ["N", 0.6667, 0.8333, 0.5343], ["N", 0.5, 0.0, 0.5343], ["N", 0.6667, 0.3333, 0.5343], ["N", 0.8333, 0.6667, 0.5343], ["N", 0.8333, 0.1667, 0.5343], ["Ga", 0.0, 0.5, 0.4922], ["Ga", 0.1667, 0.8333, 0.4922], ["Ga", 0.0, 0.0, 0.4922], ["Ga", 0.1667, 0.3333, 0.4922], ["Ga", 0.3333, 0.6667, 0.4922], ["Ga", 0.3333, 0.1667, 0.4922], ["Ga", 0.5, 0.5, 0.4922], ["Ga", 0.6667, 0.8333, 0.4922], ["Ga", 0.5, 0.0, 0.4922], ["Ga", 0.6667, 0.3333, 0.4922], ["Ga", 0.8333, 0.6667, 0.4922], ["Ga", 0.8333, 0.1667, 0.4922], ["N", 0.1667, 0.6667, 0.4784], ["N", 0.3333, 1.0, 0.4784], ["N", 0.1667, 0.1667, 0.4784], ["N", 0.3333, 0.5, 0.4784], ["N", 0.5, 0.8333, 0.4784], ["N", 0.5, 0.3333, 0.4784], ["N", 0.6667, 0.6667, 0.4784], ["N", 0.8333, 1.0, 0.4784], ["N", 0.6667, 0.1667, 0.4784], ["N", 0.8333, 0.5, 0.4784], ["N", 0.0, 0.8333, 0.4784], ["N", 1.0, 0.3333, 0.4784], ["Ga", 0.1667, 0.6667, 0.4363], ["Ga", 0.3333, 1.0, 0.4363], ["Ga", 0.1667, 0.1667, 0.4363], ["Ga", 0.3333, 0.5, 0.4363], ["Ga", 0.5, 0.8333, 0.4363], ["Ga", 0.5, 0.3333, 0.4363], ["Ga", 0.6667, 0.6667, 0.4363], ["Ga", 0.8333, 1.0, 0.4363], ["Ga", 0.6667, 0.1667, 0.4363], ["Ga", 0.8333, 0.5, 0.4363], ["Ga", 0.0, 0.8333, 0.4363], ["Ga", 1.0, 0.3333, 0.4363], ["N", 0.0, 0.5, 0.4225], ["N", 0.1667, 0.8333, 0.4225], ["N", 0.0, 0.0, 0.4225], ["N", 0.1667, 0.3333, 0.4225], ["N", 0.3333, 0.6667, 0.4225], ["N", 0.3333, 0.1667, 0.4225], ["N", 0.5, 0.5, 0.4225], ["N", 0.6667, 0.8333, 0.4225], ["N", 0.5, 0.0, 0.4225], ["N", 0.6667, 0.3333, 0.4225], ["N", 0.8333, 0.6667, 0.4225], ["N", 0.8333, 0.1667, 0.4225], ["Ga", 0.0, 0.5, 0.3803], ["Ga", 0.1667, 0.8333, 0.3803], ["Ga", 0.0, 0.0, 0.3803], ["Ga", 0.1667, 0.3333, 0.3803], ["Ga", 0.3333, 0.6667, 0.3803], ["Ga", 0.3333, 0.1667, 0.3803], ["Ga", 0.5, 0.5, 0.3803], ["Ga", 0.6667, 0.8333, 0.3803], ["Ga", 0.5, 0.0, 0.3803], ["Ga", 0.6667, 0.3333, 0.3803], ["Ga", 0.8333, 0.6667, 0.3803], ["Ga", 0.8333, 0.1667, 0.3803], ["N", 0.1667, 0.6667, 0.3666], ["N", 0.3333, 1.0, 0.3666], ["N", 0.1667, 0.1667, 0.3666], ["N", 0.3333, 0.5, 0.3666], ["N", 0.5, 0.8333, 0.3666], ["N", 0.5, 0.3333, 0.3666], ["N", 0.6667, 0.6667, 0.3666], ["N", 0.8333, 1.0, 0.3666], ["N", 0.6667, 0.1667, 0.3666], ["N", 0.8333, 0.5, 0.3666], ["N", 0.0, 0.8333, 0.3666], ["N", 1.0, 0.3333, 0.3666], ["H", 0.3333, 1.0, 0.3446], ["H", 0.1667, 0.1667, 0.3446], ["H", 0.3333, 0.5, 0.3446], ["H", 0.5, 0.8333, 0.3446], ["H", 0.6667, 0.6667, 0.3446], ["H", 0.6667, 0.1667, 0.3446], ["H", 0.8333, 0.5, 0.3446], ["H", 0.0, 0.8333, 0.3446], ["H", 1.0, 0.3333, 0.3446], ["Ga", 0.997, 0.4996, 0.0021], ["Ga", 0.167, 0.8293, 0.9979], ["Ga", 0.9974, 0.9962, 0.0007], ["Ga", 0.1638, 0.332, 0.0037], ["Ga", 0.3311, 0.6638, 0.0014], ["Ga", 0.3308, 0.163, 0.0004], ["Ga", 0.5024, 0.4998, 0.0028], ["Ga", 0.6642, 0.8335, 0.9988], ["Ga", 0.4968, 0.9997, 0.9981], ["Ga", 0.6634, 0.3321, 0.9989], ["Ga", 0.83, 0.6648, 0.9992], ["Ga", 0.8329, 0.1663, 0.0023], ["N", 0.165, 0.6658, 0.0144], ["N", 0.3292, 0.995, 0.0133], ["N", 0.1639, 0.1625, 0.0143], ["N", 0.3336, 0.4986, 0.0146], ["N", 0.4966, 0.8333, 0.0132], ["N", 0.4975, 0.3294, 0.0143], ["N", 0.6679, 0.6701, 0.0142], ["N", 0.8326, 0.998, 0.0141], ["N", 0.6642, 0.1658, 0.0132], ["N", 0.8289, 0.4985, 0.0137], ["N", 0.0001, 0.8303, 0.0121], ["N", 0.9982, 0.3348, 0.0155], ["Ga", 0.1667, 0.6673, 0.0561], ["Ga", 0.3329, 0.9987, 0.0554], ["Ga", 0.1666, 0.1654, 0.0563], ["Ga", 0.3339, 0.5005, 0.0566], ["Ga", 0.5001, 0.8341, 0.0554], ["Ga", 0.4999, 0.3323, 0.0561], ["Ga", 0.6677, 0.6682, 0.056], ["Ga", 0.8331, 0.9991, 0.056], ["Ga", 0.6656, 0.1665, 0.0555], ["Ga", 0.8321, 0.4996, 0.0558], ["Ga", 0.0005, 0.8325, 0.0552], ["Ga", 0.9995, 0.3337, 0.057], ["N", 0.0, 0.5, 0.0697], ["N", 0.1667, 0.8333, 0.0697], ["N", 0.0, 0.0, 0.0697], ["N", 0.1667, 0.3333, 0.0697], ["N", 0.3333, 0.6667, 0.0697], ["N", 0.3333, 0.1667, 0.0697], ["N", 0.5, 0.5, 0.0697], ["N", 0.6667, 0.8333, 0.0697], ["N", 0.5, 0.0, 0.0697], ["N", 0.6667, 0.3333, 0.0697], ["N", 0.8333, 0.6667, 0.0697], ["N", 0.8333, 0.1667, 0.0697], ["Ga", 0.0, 0.5, 0.1118], ["Ga", 0.1667, 0.8333, 0.1118], ["Ga", 0.0, 0.0, 0.1118], ["Ga", 0.1667, 0.3333, 0.1118], ["Ga", 0.3333, 0.6667, 0.1118], ["Ga", 0.3333, 0.1667, 0.1118], ["Ga", 0.5, 0.5, 0.1118], ["Ga", 0.6667, 0.8333, 0.1118], ["Ga", 0.5, 0.0, 0.1118], ["Ga", 0.6667, 0.3333, 0.1118], ["Ga", 0.8333, 0.6667, 0.1118], ["Ga", 0.8333, 0.1667, 0.1118], ["N", 0.1667, 0.6667, 0.1256], ["N", 0.3333, 1.0, 0.1256], ["N", 0.1667, 0.1667, 0.1256], ["N", 0.3333, 0.5, 0.1256], ["N", 0.5, 0.8333, 0.1256], ["N", 0.5, 0.3333, 0.1256], ["N", 0.6667, 0.6667, 0.1256], ["N", 0.8333, 1.0, 0.1256], ["N", 0.6667, 0.1667, 0.1256], ["N", 0.8333, 0.5, 0.1256], ["N", 0.0, 0.8333, 0.1256], ["N", 1.0, 0.3333, 0.1256], ["Ga", 0.1667, 0.6667, 0.1677], ["Ga", 0.3333, 1.0, 0.1677], ["Ga", 0.1667, 0.1667, 0.1677], ["Ga", 0.3333, 0.5, 0.1677], ["Ga", 0.5, 0.8333, 0.1677], ["Ga", 0.5, 0.3333, 0.1677], ["Ga", 0.6667, 0.6667, 0.1677], ["Ga", 0.8333, 1.0, 0.1677], ["Ga", 0.6667, 0.1667, 0.1677], ["Ga", 0.8333, 0.5, 0.1677], ["Ga", 0.0, 0.8333, 0.1677], ["Ga", 1.0, 0.3333, 0.1677], ["N", 0.0, 0.5, 0.1815], ["N", 0.1667, 0.8333, 0.1815], ["N", 0.0, 0.0, 0.1815], ["N", 0.1667, 0.3333, 0.1815], ["N", 0.3333, 0.6667, 0.1815], ["N", 0.3333, 0.1667, 0.1815], ["N", 0.5, 0.5, 0.1815], ["N", 0.6667, 0.8333, 0.1815], ["N", 0.5, 0.0, 0.1815], ["N", 0.6667, 0.3333, 0.1815], ["N", 0.8333, 0.6667, 0.1815], ["N", 0.8333, 0.1667, 0.1815], ["Ga", 0.0, 0.5, 0.2236], ["Ga", 0.1667, 0.8333, 0.2236], ["Ga", 0.0, 0.0, 0.2236], ["Ga", 0.1667, 0.3333, 0.2236], ["Ga", 0.3333, 0.6667, 0.2236], ["Ga", 0.3333, 0.1667, 0.2236], ["Ga", 0.5, 0.5, 0.2236], ["Ga", 0.6667, 0.8333, 0.2236], ["Ga", 0.5, 0.0, 0.2236], ["Ga", 0.6667, 0.3333, 0.2236], ["Ga", 0.8333, 0.6667, 0.2236], ["Ga", 0.8333, 0.1667, 0.2236], ["N", 0.1667, 0.6667, 0.2374], ["N", 0.3333, 1.0, 0.2374], ["N", 0.1667, 0.1667, 0.2374], ["N", 0.3333, 0.5, 0.2374], ["N", 0.5, 0.8333, 0.2374], ["N", 0.5, 0.3333, 0.2374], ["N", 0.6667, 0.6667, 0.2374], ["N", 0.8333, 1.0, 0.2374], ["N", 0.6667, 0.1667, 0.2374], ["N", 0.8333, 0.5, 0.2374], ["N", 0.0, 0.8333, 0.2374], ["N", 1.0, 0.3333, 0.2374], ["H", 0.3333, 1.0, 0.2594], ["H", 0.1667, 0.1667, 0.2594], ["H", 0.3333, 0.5, 0.2594], ["H", 0.5, 0.8333, 0.2594], ["H", 0.6667, 0.6667, 0.2594], ["H", 0.6667, 0.1667, 0.2594], ["H", 0.8333, 0.5, 0.2594], ["H", 0.0, 0.8333, 0.2594], ["H", 1.0, 0.3333, 0.2594], ["O", 0.3032, 0.3975, 0.6915], ["O", 0.6551, 0.8535, 0.9604], ["La", 0.9355, 0.1957, 0.732], ["O", 0.3026, 0.8044, 0.8527], ["La", 0.191, 0.1556, 0.6749], ["O", 0.1589, 0.216, 0.9148], ["Nb", 0.653, 0.9001, 0.7541], ["O", 0.9959, 0.999, 0.9585], ["Nb", 0.0113, 0.1627, 0.9421], ["La", 0.0893, 0.9071, 0.9182], ["La", 0.0943, 0.3218, 0.8762], ["Nb", 0.962, 0.2813, 0.6604], ["O", 0.5436, 0.2695, 0.7776], ["O", 0.4918, 0.0308, 0.8125], ["O", 0.9126, 0.3861, 0.8725], ["O", 0.0376, 0.5418, 0.7967], ["O", 0.7823, 0.835, 0.7607], ["La", 0.9534, 0.3001, 0.8054], ["O", 0.8615, 0.6219, 0.7788], ["O", 0.661, 0.3414, 0.9587], ["O", 0.1733, 0.5424, 0.8494], ["O", 0.0681, 0.9104, 0.7013], ["O", 0.0849, 0.7278, 0.7411], ["O", 0.8123, 0.6545, 0.9593], ["Nb", 0.223, 0.9149, 0.7184], ["O", 0.3322, 0.699, 0.6459], ["O", 0.7573, 0.0788, 0.778], ["O", 0.246, 0.0115, 0.7528], ["O", 0.1343, 0.322, 0.6429], ["O", 0.0212, 0.9957, 0.6426], ["O", 0.6135, 0.1481, 0.9118], ["O", 0.2011, 0.3896, 0.793], ["O", 0.189, 0.8504, 0.8056], ["O", 0.1346, 0.0148, 0.8722], ["La", 0.8269, 0.3203, 0.9278], ["O", 0.3314, 0.1481, 0.961], ["O", 0.3452, 0.7292, 0.9101], ["La", 0.0097, 0.8845, 0.7786], ["O", 0.8477, 0.6721, 0.6459], ["O", 0.4845, 0.0303, 0.6423], ["O", 0.3235, 0.6808, 0.798], ["O", 0.3286, 0.0277, 0.9068], ["O", 0.7373, 0.29, 0.8107], ["O", 0.3453, 0.0763, 0.6949], ["Nb", 0.347, 0.6712, 0.8723], ["O", 0.6274, 0.1521, 0.6903], ["Nb", 0.6276, 0.3833, 0.8193], ["Nb", 0.5144, 0.1888, 0.6682], ["O", 0.9081, 0.3548, 0.7591], ["O", 0.1513, 0.318, 0.9641], ["Nb", 0.4609, 0.1576, 0.9321], ["O", 0.8983, 0.1518, 0.9102], ["O", 0.4043, 0.4469, 0.7561], ["O", 0.7374, 0.4905, 0.8519], ["O", 0.8635, 0.1819, 0.9631], ["O", 0.3397, 0.4963, 0.8808], ["O", 0.8049, 0.1627, 0.6402], ["La", 0.5911, 0.9238, 0.9247], ["O", 0.6151, 0.6206, 0.9102], ["O", 0.5399, 0.3601, 0.6881], ["Nb", 0.311, 0.5466, 0.7691], ["O", 0.4967, 0.0213, 0.9586], ["O", 0.8095, 0.499, 0.7295], ["La", 0.8448, 0.853, 0.6746], ["O", 0.3045, 0.8119, 0.7026], ["Nb", 0.1561, 0.6312, 0.9384], ["La", 0.8046, 0.4922, 0.6781], ["Nb", 0.5928, 0.1253, 0.7827], ["La", 0.655, 0.5805, 0.7529], ["Nb", 0.4946, 0.5163, 0.6823], ["O", 0.957, 0.1397, 0.8434], ["O", 0.6869, 0.6269, 0.6994], ["La", 0.2258, 0.5794, 0.6876], ["O", 0.8625, 0.8424, 0.822], ["O", 0.7944, 0.5109, 0.9077], ["La", 0.3177, 0.0234, 0.847], ["O", 0.6033, 0.5271, 0.806], ["O", 0.7143, 0.9539, 0.717], ["O", 0.5345, 0.7733, 0.8638], ["O", 0.496, 0.337, 0.9186], ["O", 0.2994, 0.6328, 0.9617], ["O", 0.9657, 0.1398, 0.6849], ["O", 0.1354, 0.054, 0.817], ["Nb", 0.6661, 0.5255, 0.9354], ["O", 0.1119, 0.4617, 0.9176], ["O", 0.5244, 0.9861, 0.7539], ["Nb", 0.9529, 0.5513, 0.7565], ["Nb", 0.9827, 0.9838, 0.8471], ["O", 0.456, 0.2648, 0.834], ["La", 0.6799, 0.6805, 0.8573], ["Nb", 0.1804, 0.6916, 0.8191], ["O", 0.1626, 0.7996, 0.9572], ["Nb", 0.9232, 0.5553, 0.8745], ["O", 0.508, 0.7151, 0.7577], ["O", 0.9642, 0.3753, 0.6951], ["O", 0.4698, 0.6683, 0.6934], ["O", 0.3558, 0.1877, 0.6419], ["O", 0.6611, 0.3279, 0.6425], ["O", 0.064, 0.1298, 0.7588], ["La", 0.2842, 0.2265, 0.7787], ["O", 0.872, 0.8589, 0.8789], ["O", 0.1897, 0.531, 0.7411], ["O", 0.9996, 0.5128, 0.9618], ["O", 0.5047, 0.5209, 0.6431], ["La", 0.3433, 0.4484, 0.9307], ["O", 0.678, 0.8533, 0.645], ["O", 0.5202, 0.5044, 0.9634], ["La", 0.533, 0.8984, 0.6756], ["O", 0.0644, 0.679, 0.9041], ["O", 0.0124, 0.6786, 0.8453], ["O", 0.9875, 0.4688, 0.6445]]}, "structure_after_r2scan": {"lattice_angstrom": [[9.567, 5.524, 0.0], [-9.567, 5.524, 0.0], [0.0, 0.0, 46.455]], "sites_fractional": [["Ga", 0.996, 0.4963, 0.6052], ["Ga", 0.1641, 0.8328, 0.5974], ["Ga", 0.0016, 0.0011, 0.6043], ["Ga", 0.1641, 0.3337, 0.6027], ["Ga", 0.3338, 0.6714, 0.6077], ["Ga", 0.3347, 0.171, 0.6032], ["Ga", 0.5, 0.5027, 0.6037], ["Ga", 0.6667, 0.8356, 0.6062], ["Ga", 0.497, 0.0023, 0.6039], ["Ga", 0.6645, 0.3331, 0.6033], ["Ga", 0.8325, 0.6659, 0.6066], ["Ga", 0.8259, 0.1625, 0.6003], ["N", 0.164, 0.6643, 0.5911], ["N", 0.3302, 0.0008, 0.5894], ["N", 0.167, 0.1685, 0.5898], ["N", 0.3316, 0.5036, 0.5914], ["N", 0.4995, 0.8356, 0.5913], ["N", 0.5005, 0.3375, 0.5894], ["N", 0.6684, 0.6697, 0.5912], ["N", 0.8336, 0.9984, 0.5899], ["N", 0.661, 0.1662, 0.5887], ["N", 0.8328, 0.5008, 0.5909], ["N", 0.9966, 0.8313, 0.5899], ["N", 0.9967, 0.3323, 0.5893], ["Ga", 0.1666, 0.6644, 0.5482], ["Ga", 0.3345, 0.0015, 0.5473], ["Ga", 0.1665, 0.1668, 0.5481], ["Ga", 0.3335, 0.5011, 0.5489], ["Ga", 0.5003, 0.8334, 0.5492], ["Ga", 0.5005, 0.3346, 0.5479], ["Ga", 0.6674, 0.6676, 0.549], ["Ga", 0.833, 0.9987, 0.5482], ["Ga", 0.6655, 0.1668, 0.5474], ["Ga", 0.8335, 0.5006, 0.5488], ["Ga", 0.9975, 0.8326, 0.5477], ["Ga", 0.9998, 0.3336, 0.5477], ["N", 0.0, 0.5, 0.5343], ["N", 0.1667, 0.8333, 0.5343], ["N", 0.0, 0.0, 0.5343], ["N", 0.1667, 0.3333, 0.5343], ["N", 0.3333, 0.6667, 0.5343], ["N", 0.3333, 0.1667, 0.5343], ["N", 0.5, 0.5, 0.5343], ["N", 0.6667, 0.8333, 0.5343], ["N", 0.5, 0.0, 0.5343], ["N", 0.6667, 0.3333, 0.5343], ["N", 0.8333, 0.6667, 0.5343], ["N", 0.8333, 0.1667, 0.5343], ["Ga", 0.0, 0.5, 0.4922], ["Ga", 0.1667, 0.8333, 0.4922], ["Ga", 0.0, 0.0, 0.4922], ["Ga", 0.1667, 0.3333, 0.4922], ["Ga", 0.3333, 0.6667, 0.4922], ["Ga", 0.3333, 0.1667, 0.4922], ["Ga", 0.5, 0.5, 0.4922], ["Ga", 0.6667, 0.8333, 0.4922], ["Ga", 0.5, 0.0, 0.4922], ["Ga", 0.6667, 0.3333, 0.4922], ["Ga", 0.8333, 0.6667, 0.4922], ["Ga", 0.8333, 0.1667, 0.4922], ["N", 0.1667, 0.6667, 0.4784], ["N", 0.3333, 1.0, 0.4784], ["N", 0.1667, 0.1667, 0.4784], ["N", 0.3333, 0.5, 0.4784], ["N", 0.5, 0.8333, 0.4784], ["N", 0.5, 0.3333, 0.4784], ["N", 0.6667, 0.6667, 0.4784], ["N", 0.8333, 1.0, 0.4784], ["N", 0.6667, 0.1667, 0.4784], ["N", 0.8333, 0.5, 0.4784], ["N", 0.0, 0.8333, 0.4784], ["N", 1.0, 0.3333, 0.4784], ["Ga", 0.1667, 0.6667, 0.4363], ["Ga", 0.3333, 1.0, 0.4363], ["Ga", 0.1667, 0.1667, 0.4363], ["Ga", 0.3333, 0.5, 0.4363], ["Ga", 0.5, 0.8333, 0.4363], ["Ga", 0.5, 0.3333, 0.4363], ["Ga", 0.6667, 0.6667, 0.4363], ["Ga", 0.8333, 1.0, 0.4363], ["Ga", 0.6667, 0.1667, 0.4363], ["Ga", 0.8333, 0.5, 0.4363], ["Ga", 0.0, 0.8333, 0.4363], ["Ga", 1.0, 0.3333, 0.4363], ["N", 0.0, 0.5, 0.4225], ["N", 0.1667, 0.8333, 0.4225], ["N", 0.0, 0.0, 0.4225], ["N", 0.1667, 0.3333, 0.4225], ["N", 0.3333, 0.6667, 0.4225], ["N", 0.3333, 0.1667, 0.4225], ["N", 0.5, 0.5, 0.4225], ["N", 0.6667, 0.8333, 0.4225], ["N", 0.5, 0.0, 0.4225], ["N", 0.6667, 0.3333, 0.4225], ["N", 0.8333, 0.6667, 0.4225], ["N", 0.8333, 0.1667, 0.4225], ["Ga", 0.0, 0.5, 0.3803], ["Ga", 0.1667, 0.8333, 0.3803], ["Ga", 0.0, 0.0, 0.3803], ["Ga", 0.1667, 0.3333, 0.3803], ["Ga", 0.3333, 0.6667, 0.3803], ["Ga", 0.3333, 0.1667, 0.3803], ["Ga", 0.5, 0.5, 0.3803], ["Ga", 0.6667, 0.8333, 0.3803], ["Ga", 0.5, 0.0, 0.3803], ["Ga", 0.6667, 0.3333, 0.3803], ["Ga", 0.8333, 0.6667, 0.3803], ["Ga", 0.8333, 0.1667, 0.3803], ["N", 0.1667, 0.6667, 0.3666], ["N", 0.3333, 1.0, 0.3666], ["N", 0.1667, 0.1667, 0.3666], ["N", 0.3333, 0.5, 0.3666], ["N", 0.5, 0.8333, 0.3666], ["N", 0.5, 0.3333, 0.3666], ["N", 0.6667, 0.6667, 0.3666], ["N", 0.8333, 1.0, 0.3666], ["N", 0.6667, 0.1667, 0.3666], ["N", 0.8333, 0.5, 0.3666], ["N", 0.0, 0.8333, 0.3666], ["N", 1.0, 0.3333, 0.3666], ["H", 0.3333, 1.0, 0.3446], ["H", 0.1667, 0.1667, 0.3446], ["H", 0.3333, 0.5, 0.3446], ["H", 0.5, 0.8333, 0.3446], ["H", 0.6667, 0.6667, 0.3446], ["H", 0.6667, 0.1667, 0.3446], ["H", 0.8333, 0.5, 0.3446], ["H", 0.0, 0.8333, 0.3446], ["H", 1.0, 0.3333, 0.3446], ["Ga", 0.0009, 0.5009, 0.0017], ["Ga", 0.1713, 0.8304, 0.9984], ["Ga", 0.001, 0.9978, 1.0], ["Ga", 0.1685, 0.3339, 0.0032], ["Ga", 0.3352, 0.6648, 0.0011], ["Ga", 0.3343, 0.1632, 0.9995], ["Ga", 0.5059, 0.5002, 0.0026], ["Ga", 0.6673, 0.834, 0.9985], ["Ga", 0.5012, 0.001, 0.9977], ["Ga", 0.6679, 0.3333, 0.9988], ["Ga", 0.8335, 0.6663, 0.9996], ["Ga", 0.8376, 0.1669, 0.0014], ["N", 0.1687, 0.6663, 0.0144], ["N", 0.3338, 0.9965, 0.0133], ["N", 0.1678, 0.1638, 0.0139], ["N", 0.3376, 0.4998, 0.0147], ["N", 0.5002, 0.8345, 0.0131], ["N", 0.5008, 0.3292, 0.0141], ["N", 0.6708, 0.6707, 0.0143], ["N", 0.8362, 0.9988, 0.0138], ["N", 0.6692, 0.1669, 0.013], ["N", 0.8331, 0.4998, 0.0138], ["N", 0.004, 0.8324, 0.0122], ["N", 0.0022, 0.3358, 0.0151], ["Ga", 0.1671, 0.6673, 0.056], ["Ga", 0.3336, 0.9991, 0.0552], ["Ga", 0.1671, 0.1655, 0.0559], ["Ga", 0.3342, 0.5006, 0.0565], ["Ga", 0.5004, 0.8344, 0.0552], ["Ga", 0.5001, 0.332, 0.0558], ["Ga", 0.6679, 0.6683, 0.0559], ["Ga", 0.8335, 0.9993, 0.0557], ["Ga", 0.6663, 0.1666, 0.0552], ["Ga", 0.8326, 0.4997, 0.0557], ["Ga", 0.0009, 0.8331, 0.0551], ["Ga", 0.9998, 0.3338, 0.0566], ["N", 0.0, 0.5, 0.0697], ["N", 0.1667, 0.8333, 0.0697], ["N", 0.0, 0.0, 0.0697], ["N", 0.1667, 0.3333, 0.0697], ["N", 0.3333, 0.6667, 0.0697], ["N", 0.3333, 0.1667, 0.0697], ["N", 0.5, 0.5, 0.0697], ["N", 0.6667, 0.8333, 0.0697], ["N", 0.5, 0.0, 0.0697], ["N", 0.6667, 0.3333, 0.0697], ["N", 0.8333, 0.6667, 0.0697], ["N", 0.8333, 0.1667, 0.0697], ["Ga", 0.0, 0.5, 0.1118], ["Ga", 0.1667, 0.8333, 0.1118], ["Ga", 0.0, 0.0, 0.1118], ["Ga", 0.1667, 0.3333, 0.1118], ["Ga", 0.3333, 0.6667, 0.1118], ["Ga", 0.3333, 0.1667, 0.1118], ["Ga", 0.5, 0.5, 0.1118], ["Ga", 0.6667, 0.8333, 0.1118], ["Ga", 0.5, 0.0, 0.1118], ["Ga", 0.6667, 0.3333, 0.1118], ["Ga", 0.8333, 0.6667, 0.1118], ["Ga", 0.8333, 0.1667, 0.1118], ["N", 0.1667, 0.6667, 0.1256], ["N", 0.3333, 1.0, 0.1256], ["N", 0.1667, 0.1667, 0.1256], ["N", 0.3333, 0.5, 0.1256], ["N", 0.5, 0.8333, 0.1256], ["N", 0.5, 0.3333, 0.1256], ["N", 0.6667, 0.6667, 0.1256], ["N", 0.8333, 1.0, 0.1256], ["N", 0.6667, 0.1667, 0.1256], ["N", 0.8333, 0.5, 0.1256], ["N", 0.0, 0.8333, 0.1256], ["N", 1.0, 0.3333, 0.1256], ["Ga", 0.1667, 0.6667, 0.1677], ["Ga", 0.3333, 1.0, 0.1677], ["Ga", 0.1667, 0.1667, 0.1677], ["Ga", 0.3333, 0.5, 0.1677], ["Ga", 0.5, 0.8333, 0.1677], ["Ga", 0.5, 0.3333, 0.1677], ["Ga", 0.6667, 0.6667, 0.1677], ["Ga", 0.8333, 1.0, 0.1677], ["Ga", 0.6667, 0.1667, 0.1677], ["Ga", 0.8333, 0.5, 0.1677], ["Ga", 0.0, 0.8333, 0.1677], ["Ga", 1.0, 0.3333, 0.1677], ["N", 0.0, 0.5, 0.1815], ["N", 0.1667, 0.8333, 0.1815], ["N", 0.0, 0.0, 0.1815], ["N", 0.1667, 0.3333, 0.1815], ["N", 0.3333, 0.6667, 0.1815], ["N", 0.3333, 0.1667, 0.1815], ["N", 0.5, 0.5, 0.1815], ["N", 0.6667, 0.8333, 0.1815], ["N", 0.5, 0.0, 0.1815], ["N", 0.6667, 0.3333, 0.1815], ["N", 0.8333, 0.6667, 0.1815], ["N", 0.8333, 0.1667, 0.1815], ["Ga", 0.0, 0.5, 0.2236], ["Ga", 0.1667, 0.8333, 0.2236], ["Ga", 0.0, 0.0, 0.2236], ["Ga", 0.1667, 0.3333, 0.2236], ["Ga", 0.3333, 0.6667, 0.2236], ["Ga", 0.3333, 0.1667, 0.2236], ["Ga", 0.5, 0.5, 0.2236], ["Ga", 0.6667, 0.8333, 0.2236], ["Ga", 0.5, 0.0, 0.2236], ["Ga", 0.6667, 0.3333, 0.2236], ["Ga", 0.8333, 0.6667, 0.2236], ["Ga", 0.8333, 0.1667, 0.2236], ["N", 0.1667, 0.6667, 0.2374], ["N", 0.3333, 1.0, 0.2374], ["N", 0.1667, 0.1667, 0.2374], ["N", 0.3333, 0.5, 0.2374], ["N", 0.5, 0.8333, 0.2374], ["N", 0.5, 0.3333, 0.2374], ["N", 0.6667, 0.6667, 0.2374], ["N", 0.8333, 1.0, 0.2374], ["N", 0.6667, 0.1667, 0.2374], ["N", 0.8333, 0.5, 0.2374], ["N", 0.0, 0.8333, 0.2374], ["N", 1.0, 0.3333, 0.2374], ["H", 0.3333, 1.0, 0.2594], ["H", 0.1667, 0.1667, 0.2594], ["H", 0.3333, 0.5, 0.2594], ["H", 0.5, 0.8333, 0.2594], ["H", 0.6667, 0.6667, 0.2594], ["H", 0.6667, 0.1667, 0.2594], ["H", 0.8333, 0.5, 0.2594], ["H", 0.0, 0.8333, 0.2594], ["H", 1.0, 0.3333, 0.2594], ["O", 0.2986, 0.3909, 0.6917], ["O", 0.6613, 0.85, 0.9601], ["La", 0.9242, 0.1888, 0.7311], ["O", 0.3212, 0.8165, 0.8508], ["La", 0.1889, 0.1495, 0.6751], ["O", 0.1763, 0.2244, 0.9137], ["Nb", 0.6529, 0.8934, 0.754], ["O", 0.0087, 0.0062, 0.9581], ["Nb", 0.0291, 0.1721, 0.941], ["La", 0.1106, 0.9157, 0.9203], ["La", 0.1122, 0.3349, 0.8747], ["Nb", 0.961, 0.2773, 0.6603], ["O", 0.5651, 0.294, 0.776], ["O", 0.479, 0.0383, 0.8061], ["O", 0.9244, 0.3921, 0.8735], ["O", 0.0447, 0.5325, 0.7972], ["O", 0.7787, 0.824, 0.761], ["La", 0.9508, 0.2785, 0.8037], ["O", 0.8574, 0.6039, 0.7813], ["O", 0.6704, 0.3439, 0.9587], ["O", 0.1843, 0.5556, 0.8515], ["O", 0.0633, 0.9043, 0.7016], ["O", 0.0859, 0.7323, 0.7441], ["O", 0.8197, 0.6567, 0.96], ["Nb", 0.2152, 0.9076, 0.7197], ["O", 0.3277, 0.6949, 0.6461], ["O", 0.7541, 0.0671, 0.7791], ["O", 0.2397, 0.0173, 0.7525], ["O", 0.1325, 0.317, 0.6426], ["O", 0.0193, 0.9902, 0.6427], ["O", 0.6279, 0.1529, 0.912], ["O", 0.209, 0.3916, 0.7959], ["O", 0.1864, 0.8407, 0.8047], ["O", 0.126, 0.9909, 0.8723], ["La", 0.8416, 0.3254, 0.9273], ["O", 0.3368, 0.1438, 0.9603], ["O", 0.3557, 0.7437, 0.9113], ["La", 0.0065, 0.8766, 0.7807], ["O", 0.8462, 0.6685, 0.646], ["O", 0.4814, 0.0243, 0.6427], ["O", 0.3332, 0.6796, 0.7994], ["O", 0.3434, 0.0364, 0.9057], ["O", 0.7384, 0.2826, 0.8112], ["O", 0.3429, 0.0676, 0.6946], ["Nb", 0.3606, 0.6906, 0.8734], ["O", 0.6319, 0.1542, 0.69], ["Nb", 0.6361, 0.3872, 0.8185], ["Nb", 0.5095, 0.1823, 0.669], ["O", 0.891, 0.3443, 0.7589], ["O", 0.1649, 0.3251, 0.9636], ["Nb", 0.4745, 0.1609, 0.9318], ["O", 0.9177, 0.1651, 0.9094], ["O", 0.4014, 0.4464, 0.7562], ["O", 0.748, 0.4972, 0.8517], ["O", 0.8741, 0.1814, 0.9624], ["O", 0.3668, 0.5193, 0.8787], ["O", 0.804, 0.1605, 0.64], ["La", 0.6123, 0.9315, 0.9237], ["O", 0.6211, 0.6199, 0.9111], ["O", 0.5344, 0.3531, 0.6886], ["Nb", 0.3081, 0.5441, 0.7702], ["O", 0.5078, 0.0244, 0.9584], ["O", 0.8226, 0.5092, 0.7289], ["La", 0.8406, 0.8468, 0.6754], ["O", 0.2956, 0.8042, 0.7032], ["Nb", 0.1657, 0.6351, 0.9383], ["La", 0.8002, 0.4859, 0.6781], ["Nb", 0.6022, 0.1367, 0.7797], ["La", 0.6534, 0.5685, 0.7537], ["Nb", 0.4903, 0.5107, 0.6824], ["O", 0.9658, 0.1429, 0.8444], ["O", 0.6807, 0.6192, 0.6996], ["La", 0.2215, 0.5737, 0.6882], ["O", 0.861, 0.8376, 0.8233], ["O", 0.8027, 0.513, 0.9082], ["La", 0.3168, 0.0232, 0.8453], ["O", 0.6047, 0.5307, 0.8073], ["O", 0.7161, 0.9428, 0.7163], ["O", 0.5517, 0.7982, 0.8677], ["O", 0.5072, 0.3396, 0.9188], ["O", 0.3083, 0.6338, 0.9617], ["O", 0.9648, 0.1356, 0.6846], ["O", 0.1355, 0.051, 0.8174], ["Nb", 0.6765, 0.5265, 0.9359], ["O", 0.1307, 0.4701, 0.917], ["O", 0.5434, 0.003, 0.7497], ["Nb", 0.9555, 0.5462, 0.7578], ["Nb", 0.9769, 0.9778, 0.8489], ["O", 0.4655, 0.267, 0.8335], ["La", 0.6686, 0.6747, 0.8583], ["Nb", 0.1842, 0.6868, 0.8194], ["O", 0.173, 0.8023, 0.9581], ["Nb", 0.9277, 0.5577, 0.8741], ["O", 0.5007, 0.715, 0.7569], ["O", 0.9634, 0.3715, 0.6949], ["O", 0.4645, 0.6623, 0.6933], ["O", 0.3535, 0.1843, 0.6419], ["O", 0.6558, 0.3242, 0.6426], ["O", 0.0558, 0.1437, 0.7619], ["La", 0.282, 0.2266, 0.7799], ["O", 0.8576, 0.8656, 0.8796], ["O", 0.1796, 0.5258, 0.743], ["O", 0.0085, 0.514, 0.9616], ["O", 0.5041, 0.5173, 0.6433], ["La", 0.3598, 0.4594, 0.9294], ["O", 0.6752, 0.8518, 0.6455], ["O", 0.5261, 0.5019, 0.9636], ["La", 0.5283, 0.8937, 0.677], ["O", 0.0714, 0.6811, 0.9051], ["O", 0.0256, 0.684, 0.846], ["O", 0.9866, 0.4656, 0.6446]]}, "definitions": "The barrier for holes is the channel's valence edge less the insulator's, and that for electrons is the insulator's conduction edge less the channel's. By our own rule, the glass's valence edge passes over one filled level for every 20 anions, which in oxides usually puts it 0.2 to 0.7 eV under the highest, and with nitrogen can put it further. Its conduction edge passes over up to as many empty levels that are spread over fewer than ten atoms.", "run_times": ["r²SCAN and HSE06 on the channel's crystal (4 atoms): 11 s on 16 vCPUs (Intel Xeon).", "melt, quench and vibrations of the glass with PET-MAD, 6 runs (96 atoms): 1,830 to 2,358 s each on 4 vCPUs (AMD EPYC).", "r²SCAN relaxation of the glass in the DFT code, 6 runs (96 atoms): 200 to 916 s each on 16 vCPUs (AMD EPYC).", "levels of the glass in the DFT code, once with HSE06 and twice with dielectric-dependent PBE0, 6 runs (96 atoms): 263 to 400 s each on 16 vCPUs (AMD EPYC, Intel Xeon).", "melt and quench of the insulator on the channel with PET-MAD, 10 runs (279 atoms): 1,415 to 2,935 s each on 16 vCPUs (AMD EPYC).", "r²SCAN relaxation of the stack in the DFT code, 10 runs (369 atoms): 418 to 813 s each on 16 vCPUs (AMD EPYC)."]}